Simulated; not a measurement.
{"formula": "SrCu2S2", "space_group": "Pnma", "property": "lattice thermal conductivity", "of": {"temperature_K": 300}, "method": {"name": "the phonons' Boltzmann equation with three-phonon, four-phonon and isotope scattering, and wave-like tunnelling between branches, on forces from r²SCAN", "program": "Our DFT code, phono3py 4.13 and FourPhonon 1.3, with our own scripts for the force constants", "known_error": "In our test of r²SCAN near 300 K on 7 crystals with such strongly damped phonons, it was typically a factor of 1.4 from the measured value, and mostly too low."}, "notes": ["The crystal is taken as perfectly ordered, and any mixing of its elements on one kind of site, as in a solid solution, would usually lower the conductivity, and greatly if their masses differ widely.", "The conductivity is a mean over directions, for the perfect lattice as it is at 0 K, whether or not that survives to this temperature.", "The force constants were fitted to the forces in 70 randomly displaced supercells, with Born charges found by perturbation theory in our DFT code with r²SCAN.", "The strongest bonds set the cubic forces' share, which says little of a loosely held atom.", "The carriers' medians are weighted by the heat that each mode carries, and that of the free path needn't be the product of the other two. These medians follow whichever modes still carry the heat, so more scattering can raise them.", "Branches are counted from the lowest at each wavevector.", "The phonons' mesh has 325 wavevectors, and a listed mode's share of the heat is that of all its equivalent wavevectors together. The modes nearest Γ also stand for the longer waves that the mesh misses, so their shares, and those of the lowest frequencies, depend on the mesh. The four-phonon rates are sampled at random, so the lifetime and share of a mode that is scattered mostly that way can be far off.", "Tunnelling between branches is in the conductivity, and is left out of the shares of the heat and of the medians.", "An element's sites are numbered in the order in which the structure lists them.", "Wavevectors q are in the reciprocal axes of the conventional cell.", "The remaining notes are on the crystal's structure and ground state.", "r²SCAN puts Cu's and Ag's filled d levels too high, so such a compound's gap is typically 0.6 to 1.1 eV too narrow, and can close."], "caution": "Some of these results are doubtful; see the notes after them.", "values": {"conductivity_W_per_m_K": 1.2, "conductivity_by_axis_W_per_m_K": {"a": 1.1, "b": 1.5, "c": 1.1}, "isotopically_pure_conductivity_W_per_m_K": 1.2, "conductivity_in_100_nm_grains_W_per_m_K": 1.0, "conductivity_by_axis_within_one_100_nm_grain_W_per_m_K": {"a": 0.84, "b": 1.2, "c": 0.92}, "frequency_below_which_heat_is_carried_in_100_nm_grains_cm-1": {"50%": 46, "90%": 131}, "percent_of_heat_by_the_lowest_three_branches_in_100_nm_grains": 63, "lattice_thermal_diffusivity_mm2_per_s": 0.56, "isochoric_heat_capacity_MJ_per_m3_K": 2.17, "heat_carriers": {"median_free_path_nm": 20, "median_speed_km_per_s": 2.3, "median_lifetime_ps": 6.6, "percent_of_heat_capacity_that_carries_half_the_heat": 0.4}, "frequency_below_which_heat_is_carried_cm-1": {"50%": 39, "90%": 112}, "percent_of_heat_by_frequency_cm-1": {"0 to 20": 11, "20 to 40": 39, "40 to 60": 23, "60 to 80": 11, "80 to 100": 4, "100 to 120": 3, "120 to 140": 3, "140 to 160": 1, "160 to 180": 0, "over 180": 5}, "percent_of_heat_by_branch": {"1": 22, "2": 22, "3": 26, "4": 4, "5": 1, "6": 1, "7 to 60": 23}, "modes_that_carry_the_most_heat": [{"branch": 3, "at": "q = (1/5, 0, 0)", "equivalent_wavevectors": 2, "frequency_cm-1": 33, "speed_km_per_s": 4.3, "lifetime_ps": 21, "percent_of_heat": 5.8}, {"branch": 3, "at": "q = (0, 0, 1/5)", "equivalent_wavevectors": 2, "frequency_cm-1": 35, "speed_km_per_s": 5.0, "lifetime_ps": 16, "percent_of_heat": 5.1}, {"branch": 3, "at": "q = (0, 1/13, 0)", "equivalent_wavevectors": 2, "frequency_cm-1": 33, "speed_km_per_s": 4.8, "lifetime_ps": 14, "percent_of_heat": 4.0}, {"branch": 3, "at": "q = (1/5, 0, 1/5)", "equivalent_wavevectors": 4, "frequency_cm-1": 48, "speed_km_per_s": 4.5, "lifetime_ps": 8.1, "percent_of_heat": 3.9}, {"branch": 3, "at": "q = (1/5, 1/13, 0)", "equivalent_wavevectors": 4, "frequency_cm-1": 46, "speed_km_per_s": 4.2, "lifetime_ps": 7.5, "percent_of_heat": 3.1}, {"branch": 3, "at": "q = (0, 1/13, 1/5)", "equivalent_wavevectors": 4, "frequency_cm-1": 44, "speed_km_per_s": 4.2, "lifetime_ps": 6.5, "percent_of_heat": 2.5}, {"branch": 2, "at": "q = (0, 1/13, 0)", "equivalent_wavevectors": 2, "frequency_cm-1": 17, "speed_km_per_s": 2.6, "lifetime_ps": 29, "percent_of_heat": 2.4}, {"branch": 1, "at": "q = (0, 1/13, 0)", "equivalent_wavevectors": 2, "frequency_cm-1": 16, "speed_km_per_s": 2.4, "lifetime_ps": 33, "percent_of_heat": 2.4}], "heat_capacity_weighted_anharmonic_linewidth_percent_of_frequency": 6.3, "cubic_forces_at_classical_thermal_displacements_percent_of_harmonic": 25, "four_phonon_percent_of_heat_carrying_phonons_scattering": 16, "tunnelling_percent_of_conductivity": 19}, "structure": {"cell": {"a": 9.212, "b": 3.893, "c": 10.034}, "sites": [["Sr", "4c", 0.249, 0.25, 0.1843], ["Cu", "4c", 0.0536, 0.25, 0.9005], ["Cu", "4c", 0.0757, 0.25, 0.4557], ["S", "4c", 0.3298, 0.25, 0.4692], ["S", "4c", 0.4812, 0.25, 0.8228]], "relaxed_in": "r²SCAN", "starting_structure": "a calculated one from the Open Quantum Materials Database"}, "ground_state": {"method": "r²SCAN", "program": "our DFT code", "energy_above_hull_meV_per_atom": 12, "magnetic_order": "none"}, "notes_on_the_results": {"notes": ["The conductivity would be 18% higher without four-phonon scattering, and 1% lower in the relaxation-time approximation.", "Our own correction for the longest sound waves, which phono3py's mesh samples poorly, gives 16% of the conductivity.", "The grains' walls are taken to scatter every phonon. The conductivity in grains includes 0.24 W/(m K) of tunnelling, which was calculated again with the walls' scattering added to the modes' widths. The values by axis within one grain include tunnelling.", "Tunnelling isn't calculated again for the mean values without four-phonon scattering and with one isotope of each element, but is held at 0.24 W/(m K).", "By the fitted force constants, the lowest optical mode at Γ is 51 cm⁻¹, moving the atoms mostly along b, with 79% of its kinetic energy on Cu (70% on Cu2) and 13% on Sr; and the lowest mode of the waves that double the cell, at q = (0, 0, 1/2), is 36 cm⁻¹, moving the atoms mostly along b, with 57% of its kinetic energy on Cu (36% on Cu2 and 21% on Cu1), 25% on Sr and 18% on S. Under 40 cm⁻¹ the fit can be off by tens of cm⁻¹, and can hide a weak instability. A mode can be low because its atoms are heavy, so these shares needn't show which atom is held most loosely.", "At 300 K its phonons are strongly damped. Heat then also shifts their frequencies, which is left out, and can change the value by a third or more.", "A separate calculation of its harmonic spectrum, by frozen waves, found no imaginary mode at its own wavevectors.", "The remaining notes are on the crystal's structure and ground state.", "An estimate puts this formula's other structure higher. It rests on a stored DFT result in VASP's r²SCAN+rVV10, shifted by a fit to the scale of our DFT code's r²SCAN. Only the shift depends on a structure that a learned potential relaxed."]}, "run_times": {"this_property": ["Drawing of randomly displaced supercells: 2 s on 4 vCPUs (AMD EPYC).", "Our DFT code, r²SCAN single point, 74 runs: from 16 s (60 atoms, 2×2×2 k-mesh) to 97 s (100 atoms, 18 k-points) on 16 vCPUs (AMD EPYC), summing to 38 min.", "Our DFT code, r²SCAN DFPT permittivity and Born charges with their ground state (20 atoms, 72 k-points, further k-points of its own for the field's response): 85 s on 16 vCPUs (AMD EPYC).", "phono3py and FourPhonon, phonon Boltzmann transport with three-phonon scattering and randomly sampled four-phonon processes, after a fit of force constants to given forces (20 atoms, 325 three-phonon q-points): 3.0 min on 16 vCPUs (AMD EPYC).", "Together these used 11 vCPU-hours."]}}